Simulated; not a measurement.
{"formula": "Mg3VO4", "space_group": "Cmmm", "property": "electric field gradients and quadrupole couplings", "method": {"name": "r²SCAN+U (U = 1 eV on V)", "program": "dft", "known_error": "In our tests on 74 crystals, none a known magnet or with a U, 83 quadrupole couplings lay typically 10% from the measured ones, but small ones can be far off, and in four salts with nearly degenerate d orbitals Fe's Mössbauer splittings were mostly 1.6 to 3 times too large."}, "notes": ["The gradients are for atoms at rest. Vzz is the tensor's principal value of largest size. A coupling is the size of eQVzz/h, for the isotope's tabulated quadrupole moment Q (Stone, IAEA, INDC(NDS)-0833, 2021). A site's number counts its element's sites in the structure's order.", "The gradients are those of the magnetic state, whose order, uneven filling of the orbitals or slight distortion can give a site a gradient or an asymmetry that the structure's symmetry forbids. Where it makes a site's atoms differ, the largest is given. An NQR line leaves out the hyperfine field of that order, which would split it.", "The remaining notes are on the crystal's structure and ground state.", "In our tests on oxides, the gap in r²SCAN with a U missed measured ones by 0.5 eV on average, and was about as often too wide as too narrow.", "r²SCAN+U can choose the wrong magnetic order, or give one to a crystal that really has none."], "caution": "Some of these results are doubtful; see the notes after them.", "structure": {"cell": {"a": 6.017, "b": 8.494, "c": 2.976}, "sites": [["Mg", "2a", 0, 0, 0], ["Mg", "4f", 0.25, 0.25, 0.5], ["V", "2b", 0.5, 0, 0], ["O", "4h", 0.2414, 0, 0.5], ["O", "4i", 0, 0.2467, 0]], "relaxed_in": "r²SCAN+U (U = 1 eV on V)", "starting_structure": "a calculated one from the Open Quantum Materials Database"}, "values": {"sites": {"Mg1": {"Vzz_1e21_V_per_m2": -0.192, "asymmetry": 0.77, "isotope": "25Mg", "quadrupole_coupling_size_MHz": 0.926, "highest_NQR_line_MHz": 0.254}, "Mg2": {"Vzz_1e21_V_per_m2": -0.21, "asymmetry": 0.97, "isotope": "25Mg", "quadrupole_coupling_size_MHz": 1.03, "highest_NQR_line_MHz": 0.274}, "V": {"Vzz_1e21_V_per_m2": 0.41, "asymmetry": 0.51, "Vzz_axis": "along c", "isotope": "51V", "quadrupole_coupling_size_MHz": 0.517, "highest_NQR_line_MHz": 0.108}, "O1": {"Vzz_1e21_V_per_m2": -0.86, "asymmetry": 0.07, "isotope": "17O", "quadrupole_coupling_size_MHz": 0.532, "highest_NQR_line_MHz": 0.159}, "O2": {"Vzz_1e21_V_per_m2": 0.93, "asymmetry": 0.52, "isotope": "17O", "quadrupole_coupling_size_MHz": 0.577, "highest_NQR_line_MHz": 0.165}}}, "ground_state": {"method": "r²SCAN+U", "program": "dft", "energy_above_hull_meV_per_atom": 6, "magnetic_order": "antiferromagnetic"}, "notes_on_the_results": {"notes": ["By Löwdin's projections, V's d orbitals hold 3.70 electrons, and dxy + dx²−y² − (dxz + dyz)/2 − dz² is −0.01, with z along the axis of Vzz. These counts move charge from anions to cations, so they compare only between sites with like neighbours, and to about 0.03 electron. A positive imbalance makes Vzz more positive, but uneven p orbitals, which aren't counted, often outweigh it.", "Where the asymmetry is near 1, Vzz's sign and axis say little.", "The remaining notes are on the crystal's structure and ground state.", "The lowest calculated mixture of competing phases rests on the fitted energy of V, with which that metal's compounds are usually off by 0.1 eV for each of its atoms, and seldom by over 0.3. Alloys and other metal-rich compounds of V are left out in r²SCAN+U, and one of them might lower the mixture."]}, "run_times": {"this_property": ["r²SCAN+U single point with electric field gradients (16 atoms, 288 k-points, spin-polarised): 9 s on 16 vCPUs (AMD EPYC).", "r²SCAN+U single point (16 atoms, 288 k-points, spin-polarised): 11 s on 16 vCPUs (AMD EPYC).", "Together these used 5.3 vCPU-minutes."]}}